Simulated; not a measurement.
{"formula": "NaCaHgSb", "space_group": "F-43m", "property": "band gap under pressure", "method": {"name": "r²SCAN+rVV10, from cells of slightly less and more volume with the shape and atoms relaxed, at 0 K", "program": "dft", "known_error": "In our tests of r²SCAN on nine mostly stiff crystals without moments, the gap's dE/d ln V was on average 1.0 eV from the measured one and its dE/dP 7 meV per GPa, though a soft crystal's error per GPa can be many times that."}, "notes": ["The slopes leave out spin–orbit coupling, which can change them.", "The remaining notes are on the crystal's structure and ground state.", "Without spin–orbit coupling, a narrow gap in r²SCAN+rVV10 of a compound of Sb, Te, Hg or Tl can be too wide as well as too narrow.", "With spin–orbit coupling a gap in r²SCAN+rVV10 is usually too narrow, so it needn't be nearer the real one than the gap without."], "caution": "Some of these results are doubtful; see the notes after them.", "structure": {"cell": {"a": 7.511}, "sites": [["Na", "4a", 0, 0, 0], ["Ca", "4b", 0.5, 0.5, 0.5], ["Hg", "4c", 0.25, 0.25, 0.25], ["Sb", "4d", 0.75, 0.75, 0.75]], "relaxed_in": "r²SCAN+rVV10", "starting_structure": "a calculated one from the Open Quantum Materials Database"}, "values": {"gap_slope_with_pressure_meV_per_GPa": -13.7, "gap_slope_with_log_volume_eV": 0.49, "least_direct_gap_slope_with_log_volume_eV": 0.49, "hydrostatic_bulk_modulus_GPa": 36.1}, "ground_state": {"method": "r²SCAN+rVV10", "program": "dft", "energy_above_hull_meV_per_atom": 4, "band_gap_eV": 0.71, "band_gap_with_spin_orbit_eV": 0.43, "magnetic_order": "none"}, "notes_on_the_results": {"notes": ["With 2% less and more volume (steps of 0.02 in ln V), and the shape and atoms relaxed, the pressure changes by +0.75 and −0.69 GPa, which is a bulk modulus of 36.1 GPa.", "The r²SCAN+rVV10 gap changes by −10 meV when squeezed and by +10 meV when stretched, so dE/d ln V is 0.49 eV and dE/dP is −13.7 meV per GPa.", "The gap stays direct, so the least direct gap has nearly the same slope.", "A slope of under 1 eV in the volume is within the method's error, so even its sign is unsure."]}, "run_times": {"this_property": ["r²SCAN+rVV10 relaxation in a fixed cell, 3 runs (4 atoms, 7×7×7 k-mesh, 1 step): 7 s each on 4 vCPUs (Intel Xeon), summing to 21 s.", "r²SCAN+rVV10 single point with band energies, 3 runs (4 atoms, 6×6×6 k-mesh, bands at 21 k-points): 7 to 8 s each on 4 vCPUs (Intel Xeon), summing to 23 s.", "Together these used 2.9 vCPU-minutes."]}}